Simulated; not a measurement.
{"formula": "K2Ti8O17", "space_group": "C2/m", "property": "spin–orbit splittings at the band edges", "method": {"name": "r²SCAN with spin–orbit coupling", "program": "dft", "known_error": "In our tests on 11 semiconductors with no atom heavier than tellurium, r²SCAN's split-off energies were typically 5% under the measured ones (in Carrier and Wei, arXiv:cond-mat/0403409), while its gaps are usually too narrow, and its spin splittings have had only one test against measurement (Sakano et al., arXiv:1205.3005)."}, "notes": ["The bands, and so the gap, were made self-consistent with spin–orbit coupling, with no atom moved.", "The crystal has an inversion, which with time reversal keeps every level twofold, so no band's spins are split.", "Coordinates of k are in the reciprocal axes of the conventional cell.", "The remaining notes are on the crystal's structure and ground state.", "In a wide-gap oxide of Ti, V, Nb, Ta, Mo or W, the gap in r²SCAN is typically 0 to 15% below the measured edge of absorption, by our tests."], "values": {"r²SCAN_gap_without_the_coupling_eV": 3.32, "r²SCAN_gap_with_the_coupling_eV": 3.32, "valence_top_at": "zone-boundary point k = (0.5, 0.5, 0)", "conduction_bottom_at": "Γ", "valence_spin_splitting_meV": 0, "valence_spin_splitting_coefficient_α_eV_Å": 0, "conduction_spin_splitting_meV": 0, "conduction_spin_splitting_coefficient_α_eV_Å": 0}, "structure": {"cell": {"a": 15.752, "b": 3.768, "c": 12.03, "beta": 96.04}, "sites": [["K", "4i", 0.446, 0, 0.1959], ["Ti", "4i", 0.1104, 0, 0.0699], ["Ti", "4i", 0.1522, 0, 0.3272], ["Ti", "4i", 0.1941, 0, 0.5757], ["Ti", "4i", 0.241, 0, 0.8314], ["O", "2a", 0, 0, 0], ["O", "4i", 0.0666, 0, 0.2168], ["O", "4i", 0.108, 0, 0.461], ["O", "4i", 0.1513, 0, 0.7092], ["O", "4i", 0.1693, 0, 0.9344], ["O", "4i", 0.229, 0, 0.1813], ["O", "4i", 0.2722, 0, 0.4325], ["O", "4i", 0.313, 0, 0.6782], ["O", "4i", 0.3615, 0, 0.9161]], "relaxed_in": "r²SCAN", "starting_structure": "a calculated one from the Materials Project"}, "ground_state": {"method": "r²SCAN", "program": "dft", "energy_above_hull_meV_per_atom": 14, "magnetic_order": "none"}, "notes_on_the_results": {"notes": ["Without the coupling, neither edge is a threefold level that lies clear of the other bands, so no split-off energy is given."]}, "run_times": {"this_property": ["r²SCAN+SOC single point with band energies (27 atoms, 36 k-points, with a search for the band edges over many further k-points): 42 s on 16 vCPUs (Intel Xeon)."]}}